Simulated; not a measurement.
{"series": "Ions by the loss of X from As(NCO)X2, in the gas", "what_changes": "the ligand X", "about": "These values are gathered from the members' own records, and the series may have further members that aren't given here. A pair of members is compared in the methods that have both. The methods disagree on it if two put it in opposite orders, each by more than any stated margin, and it's otherwise too close to tell if one is within that margin. Signs are counted likewise. A percentage is null where the mean size is within the margin. Agreement between methods doesn't show that they're right.", "quantities": [{"quantity": "the threshold at 0 K of dissociative attachment, with the electron on what is lost, in eV", "methods_and_checks": ["A threshold is the least energy that an electron has to bring for the parts at rest, with no barrier or resonance calculated, and a negative one means that the step gives out energy. Single points in PySCF, in a triple-zeta basis with diffuse functions (quadruple zeta for CCSD(T)), on ωB97X-D3(BJ) structures, with a shared spin–orbit shift and, unless the value is vertical, zero-point energy. A member may never have been made. Each ion has the lowest form that any start reached. Other isomers weren't searched for, and may lie lower. Thresholds of attachment aren't checked against measurements."], "members": [{"member": "e⁻ + AsH2(NCO) → AsH(NCO) + H⁻ (X = H)", "ωB97M-V": 2.14, "PBE0-D3(BJ)": 2.24, "r²SCAN-D4": 2.15, "B2GP-PLYP-D3(BJ)": 2.33, "CCSD(T)": 2.22}, {"member": "e⁻ + AsMe2(NCO) → AsMe(NCO) + CH3⁻ (X = Me)", "ωB97M-V": 2.66, "PBE0-D3(BJ)": 2.72, "r²SCAN-D4": 2.6, "B2GP-PLYP-D3(BJ)": 2.7, "CCSD(T)": 2.67}, {"member": "e⁻ + AsCl2(NCO) → AsCl(NCO) + Cl⁻ (X = Cl)", "ωB97M-V": -0.41, "PBE0-D3(BJ)": -0.35, "r²SCAN-D4": -0.38, "B2GP-PLYP-D3(BJ)": -0.37, "CCSD(T)": -0.36}], "agreement": {"margin": 0.05, "all methods": {"on_each_member's_sign": {"agree": 3, "disagree": 0}, "on_each_pair's_order": {"agree": 3, "disagree": 0}}, "PBE0-D3(BJ) against ωB97M-V": {"on_each_member's_sign": {"agree": 3, "disagree": 0}, "on_each_pair's_order": {"agree": 3, "disagree": 0}, "mean_difference": 0.0733, "mean_absolute_difference_as_percent_of_the_mean_size": 4.2, "mean_absolute_difference_in_changes_between_members_as_percent_of_their_mean_size": 1.3}, "r²SCAN-D4 against ωB97M-V": {"on_each_member's_sign": {"agree": 3, "disagree": 0}, "on_each_pair's_order": {"agree": 3, "disagree": 0}, "mean_difference": -0.00667, "mean_absolute_difference_as_percent_of_the_mean_size": 1.9, "mean_absolute_difference_in_changes_between_members_as_percent_of_their_mean_size": 2.9}, "B2GP-PLYP-D3(BJ) against ωB97M-V": {"on_each_member's_sign": {"agree": 3, "disagree": 0}, "on_each_pair's_order": {"agree": 3, "disagree": 0}, "mean_difference": 0.09, "mean_absolute_difference_as_percent_of_the_mean_size": 5.2, "mean_absolute_difference_in_changes_between_members_as_percent_of_their_mean_size": 4.9}, "CCSD(T) against ωB97M-V": {"on_each_member's_sign": {"agree": 3, "disagree": 0}, "on_each_pair's_order": {"agree": 3, "disagree": 0}, "mean_difference": 0.0467, "mean_absolute_difference_as_percent_of_the_mean_size": 2.7, "mean_absolute_difference_in_changes_between_members_as_percent_of_their_mean_size": 2.3}}}, {"quantity": "the threshold at 0 K of dissociative ionisation, in eV", "methods_and_checks": ["A threshold is the least energy that an electron has to bring for the parts at rest, with no barrier or resonance calculated, and a negative one means that the step gives out energy. Single points in PySCF, in a triple-zeta basis with diffuse functions (quadruple zeta for CCSD(T)), on ωB97X-D3(BJ) structures, with a shared spin–orbit shift and, unless the value is vertical, zero-point energy. A member may never have been made. Each ion has the lowest form that any start reached. Other isomers weren't searched for, and may lie lower. The check that follows covers only the members that are marked as within it. On 16 measured thresholds of dissociative ionisation (of halomethanes, three hydrides and three carbonyls), ωB97M-V is off by a mean of 0.25 eV (2.1%), which passes the limit of 3% that was set beforehand, as do its trends."], "members": [{"member": "e⁻ + AsH2(NCO) → AsH(NCO)⁺ + H + 2 e⁻ (X = H)", "ωB97M-V": 11.41, "PBE0-D3(BJ)": 11.44, "r²SCAN-D4": 11.49, "B2GP-PLYP-D3(BJ)": 11.36, "CCSD(T)": 11.46}, {"member": "e⁻ + AsMe2(NCO) → AsMe(NCO)⁺ + CH3 + 2 e⁻ (X = Me)", "ωB97M-V": 10.62, "PBE0-D3(BJ)": 10.63, "r²SCAN-D4": 10.49, "B2GP-PLYP-D3(BJ)": 10.58, "CCSD(T)": 10.67}, {"member": "e⁻ + AsCl2(NCO) → AsCl(NCO)⁺ + Cl + 2 e⁻ (X = Cl)", "ωB97M-V": 11.49, "PBE0-D3(BJ)": 11.55, "r²SCAN-D4": 11.55, "B2GP-PLYP-D3(BJ)": 11.44, "CCSD(T)": 11.48}], "agreement": {"margin": 0.05, "all methods": {"on_each_member's_sign": {"agree": 3, "disagree": 0}, "on_each_pair's_order": {"agree": 2, "disagree": 0, "too_close_to_tell": 1}}, "PBE0-D3(BJ) against ωB97M-V": {"on_each_member's_sign": {"agree": 3, "disagree": 0}, "on_each_pair's_order": {"agree": 3, "disagree": 0}, "mean_difference": 0.0333, "mean_absolute_difference_as_percent_of_the_mean_size": 0.3, "mean_absolute_difference_in_changes_between_members_as_percent_of_their_mean_size": 5.7}, "r²SCAN-D4 against ωB97M-V": {"on_each_member's_sign": {"agree": 3, "disagree": 0}, "on_each_pair's_order": {"agree": 3, "disagree": 0}, "mean_difference": 0.00333, "mean_absolute_difference_as_percent_of_the_mean_size": 0.8, "mean_absolute_difference_in_changes_between_members_as_percent_of_their_mean_size": 24.1}, "B2GP-PLYP-D3(BJ) against ωB97M-V": {"on_each_member's_sign": {"agree": 3, "disagree": 0}, "on_each_pair's_order": {"agree": 3, "disagree": 0}, "mean_difference": -0.0467, "mean_absolute_difference_as_percent_of_the_mean_size": 0.4, "mean_absolute_difference_in_changes_between_members_as_percent_of_their_mean_size": 1.1}, "CCSD(T) against ωB97M-V": {"on_each_member's_sign": {"agree": 3, "disagree": 0}, "on_each_pair's_order": {"agree": 2, "disagree": 0, "too_close_to_tell": 1}, "mean_difference": 0.03, "mean_absolute_difference_as_percent_of_the_mean_size": 0.3, "mean_absolute_difference_in_changes_between_members_as_percent_of_their_mean_size": 6.9}}}, {"quantity": "the threshold at 0 K of dissociative attachment, with the electron on what remains, in eV", "methods_and_checks": ["A threshold is the least energy that an electron has to bring for the parts at rest, with no barrier or resonance calculated, and a negative one means that the step gives out energy. Single points in PySCF, in a triple-zeta basis with diffuse functions (quadruple zeta for CCSD(T)), on ωB97X-D3(BJ) structures, with a shared spin–orbit shift and, unless the value is vertical, zero-point energy. A member may never have been made. Each ion has the lowest form that any start reached. Other isomers weren't searched for, and may lie lower. Thresholds of attachment aren't checked against measurements."], "members": [{"member": "e⁻ + AsH2(NCO) → AsH(NCO)⁻ + H (X = H)", "ωB97M-V": 1.25, "PBE0-D3(BJ)": 1.24, "r²SCAN-D4": 1.3, "B2GP-PLYP-D3(BJ)": 1.23, "CCSD(T)": 1.23}, {"member": "e⁻ + AsMe2(NCO) → AsMe(NCO)⁻ + CH3 (X = Me)", "ωB97M-V": 1.37, "PBE0-D3(BJ)": 1.39, "r²SCAN-D4": 1.26, "B2GP-PLYP-D3(BJ)": 1.33, "CCSD(T)": 1.3}, {"member": "e⁻ + AsCl2(NCO) → AsCl(NCO)⁻ + Cl (X = Cl)", "ωB97M-V": 1.35, "PBE0-D3(BJ)": 1.43, "r²SCAN-D4": 1.5, "B2GP-PLYP-D3(BJ)": 1.33, "CCSD(T)": 1.28}], "agreement": {"margin": 0.05, "all methods": {"on_each_member's_sign": {"agree": 3, "disagree": 0}, "on_each_pair's_order": {"agree": 0, "disagree": 0, "too_close_to_tell": 3}}, "PBE0-D3(BJ) against ωB97M-V": {"on_each_member's_sign": {"agree": 3, "disagree": 0}, "on_each_pair's_order": {"agree": 2, "disagree": 0, "too_close_to_tell": 1}, "mean_difference": 0.03, "mean_absolute_difference_as_percent_of_the_mean_size": 2.8, "mean_absolute_difference_in_changes_between_members_as_percent_of_their_mean_size": 75.0}, "r²SCAN-D4 against ωB97M-V": {"on_each_member's_sign": {"agree": 3, "disagree": 0}, "on_each_pair's_order": {"agree": 1, "disagree": 0, "too_close_to_tell": 2}, "mean_difference": 0.03, "mean_absolute_difference_as_percent_of_the_mean_size": 7.8, "mean_absolute_difference_in_changes_between_members_as_percent_of_their_mean_size": 216.7}, "B2GP-PLYP-D3(BJ) against ωB97M-V": {"on_each_member's_sign": {"agree": 3, "disagree": 0}, "on_each_pair's_order": {"agree": 2, "disagree": 0, "too_close_to_tell": 1}, "mean_difference": -0.0267, "mean_absolute_difference_as_percent_of_the_mean_size": 2.0, "mean_absolute_difference_in_changes_between_members_as_percent_of_their_mean_size": 16.7}, "CCSD(T) against ωB97M-V": {"on_each_member's_sign": {"agree": 3, "disagree": 0}, "on_each_pair's_order": {"agree": 1, "disagree": 0, "too_close_to_tell": 2}, "mean_difference": -0.0533, "mean_absolute_difference_as_percent_of_the_mean_size": 4.0, "mean_absolute_difference_in_changes_between_members_as_percent_of_their_mean_size": 41.7}}}]}